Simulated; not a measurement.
{"material": "amorphous HfO₂", "defect": "interstitial O", "method": "These results are calculated by density functional theory, in the hybrid HSE06 unless a key names another functional. The film is modelled by 6 periodic cells, with no surface, which were chosen from 12 for a low energy and a wide gap. First the learned potential PET-MAD-S 1.6 quenched them from the melt at about 70 K/ps, with springs to keep hot anions from pairing. r²SCAN then aged each by keeping whichever of over 100 local disturbances lowered it, and r²SCAN+rVV10 relaxed it to zero stress. Plain r²SCAN then relaxed its atoms once more. Each site is a random hollow of a cell. The film only relaxes about the defect, and isn't melted or annealed with it. The search can move the defect by a bond or more, and to another place at each charge. Our plane-wave PAW DFT code relaxed each charge at fixed volume and spin, first in r²SCAN (500 eV) from distorted starts and from the neighbouring charges' structures, and then in HSE06 (450 eV) from the best of those, at Γ. Spin–orbit coupling and zero-point motion are left out. Charged cells have Kumagai and Oba's correction, and vertical levels that of Gake et al., both in our own code, with the film's dielectric constants from perturbation theory in r²SCAN, at Γ in one to three of its cells.", "known_error": "In our tests, mostly on vacancies, H and main-group guests in oxides and nitrides, a site's thermodynamic level in HSE06 moved by 0.05 eV in VASP at the same structures (root mean square), by 0.2 in a cell four times as large, and by 0.2 with 60% more starts, which moved a mean of six sites by 0.1. Most hardly moved, and a few by 1 eV or more. Those starts moved HSE06's vertical levels by 0.4 eV, and formation energies in both HSE06 and r²SCAN by 0.2, apart from two sites in Si₃N₄. Where we compared them, HSE06's gaps of such cells lay from about 1.5 eV under measured ones (SiO₂ and AlN) to about 1 over (Nb₂O₅), so whether a level near an edge is in a real film's gap isn't settled.", "check_against_measurements": "In HSE06, eleven vertical levels in amorphous oxides were 0.9 eV from measured absorption, photoemission and detrapping energies (root mean square), which misses our bar of 0.6, though an absorption also has the attraction that these leave out. The error in a change was 1.2 eV, against 2.1 for predicting none. HSE06's thermodynamic levels in two silicate glasses failed against redox potentials in melts: under 80% of pairs were in order, and changes were worse than predicting none. A melt compensates each charge and these cells don't, and the errors follow the defect's charge, by about 1 eV for each unit.", "definitions": "A level is the Fermi level at which two relaxed charges are equal in energy, whatever barrier lies between them. A vertical level keeps the atoms of its first charge, and has no attraction between electron and hole. Each method's edges are its own highest filled and lowest empty levels of the same cell with nothing added. They can be tail states, and they and the film's own traps can lie on the miscoordinated atoms that a fast quench leaves. U is the level at which a charge gains an electron less that at which it loses one. It is given only at sites where every carrier is on or beside the defect, so its mean needn't be the difference of the mean levels. A carrier counts as spread if under about half of it lies in a sphere of 15 atoms' volume. So small a cell can't hold a shallow, hydrogen-like state. A state with no unpaired electron is spin-restricted. Each method has its own state of each charge, which is the lowest that it found, except that one with a spread carrier has to be 0.7 eV lower to count, and one with a carrier trapped elsewhere 0.5 eV. Charges that weren't tried can be lower, as the film itself can trap further carriers. A bond is any contact within 0.45 Å of the covalent radii's sum that no third atom bridges at over 80°. Formation energies have the Fermi level at the method's own valence edge, and exchange atoms with O₂ molecules. They leave out what the glass itself gained, where undoing the defect shows a gain. An atom's spin or share is that in its Voronoi cell.", "charges_tried": ["+1", "0", "−1", "−2"], "site": "2 of 6", "place_angstrom": [2.01, 6.69, 4.18], "the_host_cells_atoms_by_number_of_bonds_in_r2scan": {"Hf": {"6": 9, "7": 20, "8": 6, "9": 1}, "O": {"2": 1, "3": 37, "4": 32, "5": 2}}, "structure_before_relaxing_made_from_the_r2scan_host": {"lattice_angstrom": [[10.716, 0.198, -0.135], [0.195, 10.856, 0.181], [-0.131, 0.181, 10.721]], "positions_angstrom": {"Hf1": [1.67, 3.96, 5.41], "Hf2": [6.84, 9.04, 3.73], "Hf3": [1.4, 0.49, 5.13], "Hf4": [10.37, 1.7, 2.47], "Hf5": [6.75, 5.89, 2.44], "Hf6": [5.94, 1.47, 8.75], "Hf7": [9.3, 11.17, 10.78], "Hf8": [10.06, 5.91, 7.61], "Hf9": [9.34, 3.9, 4.69], "Hf10": [2.89, 4.46, 9.14], "Hf11": [5.9, 4.32, 7.35], "Hf12": [5.94, 4.17, 10.67], "Hf13": [2.96, 1.64, 7.52], "Hf14": [10.06, 9.2, 4.92], "Hf15": [5.26, 6.97, 9.06], "Hf16": [3.14, 9.58, 9.57], "Hf17": [7.66, 6.71, 5.67], "Hf18": [6.6, 9.41, 0.5], "Hf19": [2.44, 4.19, 1.81], "Hf20": [4.82, 9.37, 6.46], "Hf21": [9.97, 4.2, 0.06], "Hf22": [1.61, 8.99, 2.24], "Hf23": [10.19, 6.52, 2.88], "Hf24": [7.77, 9.19, 8.01], "Hf25": [6.88, 1.93, 2.2], "Hf26": [0.23, 10.12, 8.13], "Hf27": [4.4, 6.13, 4.87], "Hf28": [4.11, 7.13, 1.28], "Hf29": [2.0, 7.46, 6.84], "Hf30": [1.72, 1.21, 0.14], "Hf31": [8.98, 7.84, 10.76], "Hf32": [9.47, 2.66, 7.6], "Hf33": [4.57, 2.64, 4.63], "Hf34": [1.31, 6.86, 10.36], "Hf35": [4.22, 10.75, 2.73], "Hf36": [7.54, 0.67, 5.51], "O37": [5.91, 6.32, 6.53], "O38": [1.08, 9.46, 6.24], "O39": [8.3, 10.36, 4.19], "O40": [10.89, 7.74, 1.1], "O41": [1.42, 5.94, 8.25], "O42": [3.9, 3.96, 0.49], "O43": [8.36, 4.91, 6.44], "O44": [4.77, 8.72, 10.52], "O45": [1.63, 2.27, 1.87], "O46": [2.92, 12.92, 5.52], "O47": [9.86, 4.17, 8.78], "O48": [5.77, 6.01, 0.48], "O49": [3.08, 4.05, 3.8], "O50": [10.38, 2.18, 0.23], "O51": [2.34, 2.45, 9.4], "O52": [8.77, 2.79, 3.06], "O53": [10.02, 6.48, 9.68], "O54": [5.26, 10.09, 4.49], "O55": [4.22, 5.5, 7.98], "O56": [8.57, 6.46, 1.55], "O57": [6.48, 1.84, 4.32], "O58": [3.57, 8.38, 7.98], "O59": [6.67, 10.97, 7.29], "O60": [7.33, 10.84, 9.79], "O61": [0.13, 5.08, 4.43], "O62": [7.0, 8.8, 5.87], "O63": [0.42, 2.4, 4.34], "O64": [8.83, 2.14, 5.75], "O65": [1.35, 4.74, 10.56], "O66": [10.68, 10.97, 4.02], "O67": [6.36, 8.0, 1.96], "O68": [7.37, 2.75, 7.96], "O69": [8.59, 9.35, 1.06], "O70": [3.64, 8.67, 2.54], "O71": [2.53, 3.62, 7.25], "O72": [4.54, 1.8, 2.78], "O73": [8.55, 0.98, 1.52], "O74": [10.65, 4.05, 6.44], "O75": [2.51, 5.83, 5.66], "O76": [3.22, 0.0, 0.67], "O77": [6.55, 5.36, 8.98], "O78": [4.63, 5.95, 2.85], "O79": [8.79, 7.82, 4.11], "O80": [1.26, 8.44, 8.75], "O81": [4.18, 0.38, 8.78], "O82": [0.54, 10.55, 1.32], "O83": [3.32, 10.74, 6.54], "O84": [2.19, -0.24, 3.37], "O85": [8.21, 5.38, 3.88], "O86": [5.37, 4.34, 5.25], "O87": [2.31, 6.24, 1.68], "O88": [6.34, 3.89, 2.11], "O89": [6.27, 7.04, 4.18], "O90": [4.9, 2.24, 6.76], "O91": [5.87, 8.63, 8.04], "O92": [10.81, 4.87, 1.8], "O93": [6.27, 1.91, 0.17], "O94": [0.72, 1.14, 7.0], "O95": [8.09, 4.01, 0.23], "O96": [6.27, 10.57, 2.16], "O97": [10.72, 7.36, 6.23], "O98": [2.37, 8.43, 0.4], "O99": [3.75, 7.97, 5.53], "O100": [9.25, 10.14, 6.7], "O101": [8.51, 7.34, 7.49], "O102": [0.61, 8.02, 3.7], "O103": [9.55, 9.42, 9.36], "O104": [4.92, 3.32, 8.99], "O105": [7.22, 8.08, 9.89], "O106": [3.35, 6.57, 10.04], "O107": [1.63, 10.9, 9.43], "O108": [9.58, 1.03, 8.72], "O109": [2.01, 6.69, 4.18]}}, "gap_in_hse06_ev": 5.43, "gap_in_r2scan_ev": 4.33, "levels": [{"charges": "+1/0", "above_valence_edge_in_hse06_ev": 1.02, "below_conduction_edge_in_hse06_ev": 4.41, "above_valence_edge_in_r2scan_ev": 0.35, "notes_on_hse06": ["Here a carrier lies mainly on the film's atoms beyond the defect's first neighbours at charge +1, in a trap that the film has anyway or that the defect made, or the defect has moved."]}, {"charges": "0/−1", "above_valence_edge_in_hse06_ev": 2.35, "below_conduction_edge_in_hse06_ev": 3.09, "above_valence_edge_in_r2scan_ev": 1.37}, {"charges": "−1/−2", "above_valence_edge_in_hse06_ev": 1.26, "below_conduction_edge_in_hse06_ev": 4.17, "above_valence_edge_in_r2scan_ev": 0.66}, {"charges": "0/−2", "above_valence_edge_in_hse06_ev": 1.81, "below_conduction_edge_in_hse06_ev": 3.63, "above_valence_edge_in_r2scan_ev": 1.01}], "vertical_levels": [{"from_charge": "0", "to_charge": "−1", "above_valence_edge_in_hse06_ev": 5.41, "below_conduction_edge_in_hse06_ev": 0.02}, {"from_charge": "−1", "to_charge": "−2", "above_valence_edge_in_hse06_ev": 3.12, "below_conduction_edge_in_hse06_ev": 2.31}], "u_by_charge_in_hse06_ev": {"−1": -1.08}, "states_in_hse06": [{"charge": "+1", "unpaired_electrons": 1, "carriers": "some trapped elsewhere in the film", "lowest_of_the_charges_tried_at_fermi_levels": "below 1.02 eV", "formation_energy_in_hse06_ev": -0.38, "formation_energy_in_r2scan_ev": 0.06, "correction_included_in_hse06_ev": 0.19, "bonds_of_the_added_O": "Hf at 2.09, Hf at 2.17, Hf at 2.32, Hf at 2.58 Å", "O_atoms_that_moved_over_1.2_angstrom_and_may_have_moved_the_defect": 2, "new_bonds_between_anions": ["O65–O87 at 1.43 Å"], "atoms_with_most_spin": [{"atom": "O74", "spin": 0.68, "from_the_added_atom_angstrom": 5.3, "bonds": "Hf at 2.07, Hf at 2.23, Hf at 2.27 Å"}, {"atom": "O61", "spin": 0.26, "from_the_added_atom_angstrom": 3.8, "bonds": "Hf at 2.02, Hf at 2.04, Hf at 2.28 Å"}], "other_minima": [{"uncorrected_energy_over_this_in_hse06_ev": 1.15, "unpaired_electrons": 1, "carriers": "on or beside the defect"}], "unpaired_electrons_tried_in_either_method": [1, 3], "starts": {"HSE06": 2, "r²SCAN": 25}, "largest_force_ev_per_angstrom": 0.018, "relaxed_positions_of_atoms_that_moved_over_0.15_angstrom": {"Hf1": [1.85, 3.87, 5.37], "Hf3": [1.44, 0.43, 4.96], "Hf4": [10.35, 2.32, 2.35], "Hf5": [6.85, 5.77, 2.41], "Hf6": [5.79, 1.39, 8.8], "Hf8": [10.03, 6.11, 7.61], "Hf9": [9.27, 3.91, 4.88], "Hf11": [5.19, 4.17, 7.18], "Hf12": [6.02, 4.1, 10.45], "Hf13": [2.71, 1.56, 7.77], "Hf14": [10.01, 9.05, 4.97], "Hf16": [3.12, 9.61, 9.73], "Hf17": [7.44, 6.62, 5.65], "Hf18": [6.62, 9.29, 0.63], "Hf19": [3.52, 3.57, 2.2], "Hf21": [9.86, 4.43, 0.01], "Hf22": [1.32, 9.06, 2.48], "Hf23": [11.62, 6.12, 2.85], "Hf24": [7.8, 9.2, 8.17], "Hf25": [6.97, 1.9, 2.33], "Hf26": [0.21, 10.28, 8.09], "Hf27": [4.18, 6.06, 4.62], "Hf31": [8.86, 7.73, 11.2], "Hf32": [8.82, 3.08, 8.08], "Hf33": [4.59, 1.64, 5.01], "Hf34": [1.2, 7.13, 10.25], "Hf35": [4.38, 10.72, 2.54], "Hf36": [7.78, 0.75, 5.65], "O37": [5.66, 5.86, 6.1], "O40": [10.95, 7.45, 1.2], "O41": [1.4, 6.08, 8.37], "O42": [4.02, 3.94, 0.37], "O43": [8.51, 4.95, 6.62], "O45": [1.98, 2.23, 1.92], "O46": [2.88, 12.93, 4.82], "O47": [10.24, 4.33, 8.73], "O49": [2.41, 4.64, 3.55], "O50": [10.55, 2.39, 0.22], "O51": [2.13, 2.62, 9.48], "O52": [8.63, 2.73, 3.35], "O53": [9.91, 6.65, 9.71], "O54": [5.26, 10.45, 4.52], "O55": [4.0, 5.69, 8.01], "O56": [8.51, 5.68, 1.06], "O57": [6.56, 1.84, 4.48], "O58": [3.51, 8.63, 7.97], "O60": [7.18, 10.73, 9.83], "O61": [0.05, 5.02, 4.57], "O62": [6.61, 8.63, 5.72], "O64": [8.94, 2.29, 6.14], "O65": [1.27, 5.02, 10.77], "O66": [10.93, 10.6, 3.79], "O67": [7.34, 7.8, 1.9], "O68": [6.86, 2.84, 7.76], "O69": [8.75, 9.49, 1.04], "O70": [4.99, 8.79, 2.19], "O71": [2.67, 3.56, 7.25], "O72": [4.66, 1.89, 2.73], "O73": [8.67, 1.29, 1.45], "O74": [10.89, 4.45, 6.39], "O77": [6.32, 5.32, 8.8], "O78": [4.64, 5.46, 2.64], "O79": [8.54, 7.83, 4.37], "O80": [1.27, 8.62, 8.89], "O82": [0.57, 10.54, 1.1], "O83": [3.5, 11.0, 6.26], "O84": [2.47, -0.63, 3.28], "O85": [7.86, 5.19, 4.1], "O86": [4.41, 3.93, 5.15], "O87": [2.04, 5.3, 1.24], "O88": [6.57, 3.8, 1.79], "O89": [6.04, 7.01, 3.92], "O90": [4.69, 2.04, 6.95], "O91": [5.91, 8.46, 8.0], "O92": [10.51, 4.31, 1.99], "O93": [6.22, 1.89, 0.01], "O94": [0.95, 1.12, 6.83], "O95": [8.24, 3.51, -0.72], "O96": [6.5, 10.71, 2.17], "O97": [10.78, 7.5, 6.33], "O98": [2.41, 8.43, 0.67], "O101": [8.41, 7.42, 7.36], "O102": [0.4, 7.81, 3.76], "O103": [9.58, 9.59, 9.32], "O104": [4.66, 3.32, 9.0], "O106": [3.24, 6.66, 10.14], "O107": [1.73, 11.08, 9.3], "O108": [9.47, 1.25, 8.67], "O109": [2.65, 7.21, 2.89]}}, {"charge": "0", "unpaired_electrons": 0, "carriers": "on or beside the defect", "lowest_of_the_charges_tried_at_fermi_levels": "above 1.02 eV and below 1.81 eV", "formation_energy_in_hse06_ev": 0.64, "formation_energy_in_r2scan_ev": 0.41, "bonds_of_the_added_O": "Hf at 2.08, Hf at 2.20, Hf at 2.29, Hf at 2.60 Å", "O_atoms_that_moved_over_1.2_angstrom_and_may_have_moved_the_defect": 2, "new_bonds_between_anions": ["O65–O87 at 1.43 Å"], "other_minima": [{"uncorrected_energy_over_this_in_hse06_ev": 0.28, "unpaired_electrons": 0}, {"uncorrected_energy_over_this_in_hse06_ev": 0.42, "unpaired_electrons": 0}], "unpaired_electrons_tried_in_either_method": [0, 2], "starts": {"HSE06": 3, "r²SCAN": 25}, "largest_force_ev_per_angstrom": 0.038, "relaxed_positions_of_atoms_that_moved_over_0.15_angstrom": {"Hf3": [1.46, 0.46, 4.95], "Hf4": [10.34, 2.31, 2.35], "Hf8": [10.06, 6.06, 7.58], "Hf9": [9.27, 3.96, 4.87], "Hf11": [5.33, 4.2, 7.2], "Hf12": [6.06, 4.12, 10.46], "Hf13": [2.74, 1.58, 7.74], "Hf14": [10.03, 9.06, 4.95], "Hf16": [3.15, 9.64, 9.72], "Hf17": [7.44, 6.66, 5.65], "Hf18": [6.65, 9.32, 0.62], "Hf19": [3.5, 3.61, 2.19], "Hf21": [9.83, 4.43, 0.02], "Hf22": [1.34, 9.07, 2.48], "Hf23": [11.63, 6.11, 2.83], "Hf25": [6.98, 1.93, 2.31], "Hf26": [0.23, 10.29, 8.07], "Hf27": [4.17, 6.03, 4.64], "Hf31": [8.88, 7.75, 11.19], "Hf32": [8.99, 3.1, 7.96], "Hf33": [4.6, 1.76, 5.01], "Hf34": [1.21, 7.14, 10.22], "Hf35": [4.39, 10.75, 2.55], "Hf36": [7.75, 0.72, 5.63], "O37": [5.65, 5.95, 6.14], "O40": [10.98, 7.45, 1.18], "O41": [1.42, 6.07, 8.36], "O42": [4.04, 3.95, 0.36], "O43": [8.44, 4.99, 6.61], "O45": [1.98, 2.23, 1.92], "O46": [2.86, 13.04, 4.95], "O47": [10.27, 4.38, 8.83], "O49": [2.43, 4.64, 3.62], "O50": [10.55, 2.34, 0.21], "O51": [2.2, 2.61, 9.48], "O52": [8.64, 2.8, 3.29], "O53": [9.92, 6.69, 9.68], "O54": [5.28, 10.45, 4.51], "O55": [4.06, 5.68, 8.03], "O56": [8.51, 5.71, 1.07], "O58": [3.52, 8.67, 7.95], "O62": [6.64, 8.68, 5.72], "O63": [0.3, 2.33, 4.39], "O64": [8.9, 2.25, 6.06], "O65": [1.3, 5.03, 10.77], "O66": [10.95, 10.61, 3.77], "O67": [7.35, 7.83, 1.9], "O68": [6.96, 2.84, 7.77], "O69": [8.77, 9.51, 1.02], "O70": [5.0, 8.82, 2.18], "O72": [4.63, 1.93, 2.74], "O73": [8.67, 1.27, 1.45], "O77": [6.39, 5.35, 8.81], "O78": [4.64, 5.48, 2.64], "O79": [8.54, 7.84, 4.36], "O80": [1.28, 8.62, 8.86], "O82": [0.59, 10.52, 1.09], "O83": [3.53, 11.04, 6.25], "O84": [2.49, -0.6, 3.28], "O85": [7.82, 5.22, 4.11], "O86": [4.64, 3.93, 5.14], "O87": [2.08, 5.26, 1.26], "O88": [6.58, 3.84, 1.79], "O89": [6.02, 7.04, 3.92], "O90": [4.75, 2.08, 6.96], "O91": [5.92, 8.46, 7.98], "O92": [10.55, 4.29, 1.95], "O94": [0.96, 1.11, 6.83], "O95": [8.25, 3.5, -0.73], "O96": [6.51, 10.74, 2.16], "O97": [10.8, 7.48, 6.31], "O98": [2.42, 8.45, 0.65], "O101": [8.44, 7.42, 7.36], "O102": [0.4, 7.82, 3.73], "O103": [9.59, 9.62, 9.31], "O104": [4.73, 3.35, 8.99], "O105": [7.36, 8.11, 9.93], "O106": [3.25, 6.68, 10.14], "O107": [1.75, 11.08, 9.29], "O108": [9.54, 1.27, 8.63], "O109": [2.67, 7.24, 2.89]}}, {"charge": "−1", "unpaired_electrons": 1, "carriers": "on or beside the defect", "formation_energy_in_hse06_ev": 2.99, "formation_energy_in_r2scan_ev": 1.78, "correction_included_in_hse06_ev": -0.05, "bonds_of_the_added_O": "Hf at 2.18, Hf at 2.20, Hf at 2.29 Å", "O_atoms_that_moved_over_1.2_angstrom_and_may_have_moved_the_defect": 2, "atoms_with_most_spin": [{"atom": "O109", "spin": 0.67}, {"atom": "O87", "spin": 0.27, "from_the_added_atom_angstrom": 2.1, "bonds": "Hf at 2.05, Hf at 2.08, Hf at 2.20 Å"}], "other_minima": [{"uncorrected_energy_over_this_in_hse06_ev": -0.13, "unpaired_electrons": 1, "carriers": "some trapped elsewhere in the film"}, {"uncorrected_energy_over_this_in_hse06_ev": 0.13, "unpaired_electrons": 1}], "unpaired_electrons_tried_in_either_method": [1], "starts": {"HSE06": 3, "r²SCAN": 26}, "largest_force_ev_per_angstrom": 0.007, "relaxed_positions_of_atoms_that_moved_over_0.15_angstrom": {"Hf3": [1.58, 0.38, 5.06], "Hf9": [9.25, 3.78, 4.75], "Hf11": [5.72, 4.36, 7.37], "Hf17": [7.5, 6.63, 5.74], "Hf18": [6.63, 9.35, 0.66], "Hf21": [9.79, 4.26, 0.2], "Hf22": [1.39, 8.99, 2.44], "Hf23": [10.08, 6.34, 2.98], "Hf25": [7.04, 2.01, 2.05], "Hf27": [4.05, 6.2, 4.53], "Hf31": [8.9, 7.81, 10.96], "Hf32": [9.13, 2.83, 7.7], "Hf33": [4.63, 2.77, 4.58], "Hf35": [4.44, 10.8, 2.66], "Hf36": [7.39, 0.63, 5.41], "O37": [5.95, 6.43, 6.9], "O43": [8.17, 4.77, 6.4], "O45": [1.72, 2.14, 1.98], "O47": [9.6, 4.34, 8.9], "O49": [2.99, 4.23, 3.8], "O50": [10.49, 2.3, 0.27], "O53": [10.01, 6.66, 9.69], "O54": [5.52, 10.3, 4.57], "O56": [8.77, 5.9, 1.31], "O57": [6.56, 2.01, 4.24], "O61": [0.02, 4.99, 4.55], "O63": [0.38, 2.29, 4.42], "O64": [8.74, 2.05, 5.84], "O66": [10.94, 10.74, 3.83], "O67": [7.35, 7.85, 1.92], "O68": [7.17, 2.81, 8.08], "O69": [8.75, 9.47, 0.97], "O70": [5.1, 8.84, 2.22], "O73": [8.69, 1.01, 1.47], "O74": [10.54, 4.01, 6.56], "O77": [6.46, 5.26, 9.08], "O78": [4.7, 5.85, 2.66], "O79": [8.73, 7.72, 4.3], "O83": [3.5, 10.79, 6.38], "O84": [2.5, -0.6, 3.36], "O86": [5.21, 4.59, 5.25], "O90": [4.93, 2.32, 6.62], "O91": [5.89, 8.76, 8.09], "O92": [10.93, 4.7, 1.93], "O93": [6.09, 1.88, 0.14], "O94": [1.03, 0.99, 6.95], "O95": [7.99, 3.53, 0.35], "O96": [6.54, 10.78, 2.16], "O98": [2.41, 8.51, 0.65], "O102": [0.4, 7.85, 3.76], "O104": [4.76, 3.27, 8.94], "O107": [1.55, 10.85, 9.57], "O108": [9.6, 1.15, 8.62], "O109": [2.93, 7.59, 3.1]}}, {"charge": "−2", "unpaired_electrons": 0, "lowest_of_the_charges_tried_at_fermi_levels": "above 1.81 eV", "formation_energy_in_hse06_ev": 4.25, "formation_energy_in_r2scan_ev": 2.44, "correction_included_in_hse06_ev": 0.1, "bonds_of_the_added_O": "Hf at 2.16, Hf at 2.20, Hf at 2.22, Hf at 2.45 Å", "O_atoms_that_moved_over_1.2_angstrom_and_may_have_moved_the_defect": 2, "other_minima": [{"uncorrected_energy_over_this_in_hse06_ev": 0.22, "unpaired_electrons": 0}], "unpaired_electrons_tried_in_either_method": [0], "starts": {"HSE06": 3, "r²SCAN": 16}, "largest_force_ev_per_angstrom": 0.022, "relaxed_positions_of_atoms_that_moved_over_0.15_angstrom": {"Hf3": [1.54, 0.45, 5.03], "Hf11": [5.58, 4.3, 7.31], "Hf14": [9.99, 9.09, 5.0], "Hf15": [5.3, 6.99, 9.22], "Hf16": [3.13, 9.5, 9.73], "Hf17": [7.52, 6.65, 5.69], "Hf18": [6.69, 9.34, 0.7], "Hf19": [2.45, 3.93, 1.63], "Hf21": [9.78, 4.26, 0.21], "Hf22": [1.45, 9.13, 2.53], "Hf23": [11.74, 6.31, 2.93], "Hf25": [7.12, 2.05, 1.97], "Hf27": [4.2, 6.26, 4.67], "Hf28": [4.02, 7.2, 1.4], "Hf31": [8.91, 7.67, 11.24], "Hf32": [9.17, 2.87, 7.64], "Hf33": [4.76, 2.41, 4.66], "Hf35": [4.44, 10.89, 2.57], "O37": [5.75, 6.13, 6.36], "O40": [10.97, 7.54, 1.26], "O42": [3.91, 3.97, 0.27], "O45": [1.77, 2.02, 1.91], "O46": [2.96, 13.03, 5.33], "O47": [9.65, 4.32, 8.9], "O49": [2.47, 4.58, 3.58], "O50": [10.5, 2.27, 0.26], "O51": [2.24, 2.42, 9.29], "O52": [8.92, 2.95, 2.9], "O53": [9.96, 6.63, 9.77], "O54": [5.56, 10.54, 4.64], "O55": [4.15, 5.61, 8.12], "O56": [8.58, 5.69, 1.25], "O57": [6.7, 1.98, 4.15], "O58": [3.51, 8.65, 7.95], "O62": [6.83, 8.8, 5.87], "O65": [1.28, 4.66, 10.45], "O66": [10.97, 10.78, 3.75], "O67": [7.34, 7.83, 1.95], "O68": [7.18, 2.83, 7.97], "O69": [8.81, 9.43, 1.01], "O70": [5.07, 8.89, 2.31], "O72": [4.4, 1.98, 2.74], "O73": [8.73, 0.96, 1.54], "O75": [2.37, 5.92, 5.68], "O78": [4.7, 5.84, 2.73], "O79": [8.59, 7.82, 4.39], "O83": [3.45, 10.86, 6.33], "O84": [2.56, -0.5, 3.37], "O85": [7.79, 5.16, 4.11], "O86": [4.8, 4.28, 5.17], "O87": [2.35, 5.96, 1.4], "O88": [6.31, 3.92, 1.96], "O89": [6.13, 7.11, 4.11], "O90": [5.01, 2.13, 6.7], "O92": [11.07, 4.63, 1.81], "O93": [6.05, 1.87, 0.1], "O94": [0.99, 1.05, 6.92], "O95": [8.02, 3.33, 0.23], "O96": [6.53, 10.83, 2.14], "O97": [10.72, 7.46, 6.37], "O98": [2.41, 8.52, 0.73], "O102": [0.41, 7.97, 3.78], "O103": [9.59, 9.57, 9.29], "O104": [4.76, 3.25, 8.9], "O105": [7.38, 8.1, 9.96], "O106": [3.31, 6.92, 10.04], "O108": [9.63, 1.2, 8.62], "O109": [2.74, 7.52, 3.16]}}]}